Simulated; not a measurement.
{"series": "TiF2* + H* → TiF* + HF*, on the clean faces of conductors", "what_changes": "the face", "about": "These values are gathered from the members' own records, and the series may have further members that aren't given here. A pair of members is compared in the methods that have both. The methods disagree on it if two put it in opposite orders, each by more than any stated margin, and it's otherwise too close to tell if one is within that margin. Signs are counted likewise. A percentage is null where the mean size is within the margin. Agreement between methods doesn't show that they're right.", "quantities": [{"quantity": "the reaction's energy, in eV", "methods_and_checks": ["Plane-wave PAW DFT. rev-vdW-DF2 made the structures and vibrations, from starts that learned potentials proposed, and r²SCAN+rVV10, optB88-vdW and RPBE are single points on those structures. optB88-vdW is close kin to rev-vdW-DF2, so their agreement shows little, and RPBE has no dispersion, so it binds large fragments too weakly. A star marks what is adsorbed. Each fragment is alone in its cell on a clean face, where a film that grows is crowded and rough. Energies are electronic, with no zero-point energy unless they say so. Against 9 binding energies of H, O and small molecules on Ru, Rh and Ir, derived from measurements, the mean absolute error was 0.33 eV (29% of the mean size) in rev-vdW-DF2, 0.49 (43%) in r²SCAN+rVV10, 0.33 (29%) in optB88-vdW and 0.29 (25%) in RPBE. In rev-vdW-DF2, all of them were too strong. RPBE's error is mostly that of NH₃ and two alkanes, which it binds too weakly or not at all. In rev-vdW-DF2, 7 differences between them of over 0.2 eV (0.61 on average) were 25% off, and 100% had the right sign. So rev-vdW-DF2 missed our pass mark (0.2 eV and 25%, with differences under 50% off and 85% right in sign). Trends between faces are barely tested. No measured case had a halogen, a precursor or a large ligand, or was on Mo or a compound. In all 26 whole reactions that were checked against tabulated enthalpies (of metal halides, carbonyls and RuO₄), all four methods put the way from the gaseous precursor to the film too far uphill, by a mean 1.6 to 1.9 eV a molecule (47% to 57% of the mean size). Their spread doesn't show this error, and how it's shared among the steps is unknown."], "members": [{"member": "Al₃Ti(110)", "rev-vdW-DF2": 2.09, "r²SCAN+rVV10": 2.03, "optB88-vdW": 2.19, "RPBE": 1.53}, {"member": "C49-TiSi₂(021)", "note": "TiF2* moves an atom of the slab by 1.24 Å, so it doesn't simply lie on the face as that was cut.", "rev-vdW-DF2": 1.49, "r²SCAN+rVV10": 1.67, "optB88-vdW": 1.59, "RPBE": 1.12}, {"member": "C54-TiSi₂(111)", "rev-vdW-DF2": 1.21, "r²SCAN+rVV10": 1.33, "optB88-vdW": 1.27, "RPBE": 1.04}, {"member": "C54-TiSi₂(131)", "rev-vdW-DF2": 2.39, "r²SCAN+rVV10": 2.4, "optB88-vdW": 2.44, "RPBE": 2.22}, {"member": "Ti₅Si₃(0001)", "note": "TiF2* has no spin in r²SCAN+rVV10, which would make the slab a stronger magnet. Its energy includes rev-vdW-DF2's change with spin less the clean slab's, of -0.02 eV. TiF2* had the program's warning on its electronic state: unconfirmed state. H* has no spin in r²SCAN+rVV10, which would make the slab a stronger magnet. Its energy includes rev-vdW-DF2's change with spin less the clean slab's, of -0.03 eV. H* had the program's warning on its electronic state: changed order, unconfirmed state. TiF* has no spin in r²SCAN+rVV10, which would make the slab a stronger magnet. Its energy includes rev-vdW-DF2's change with spin less the clean slab's, of -0.07 eV. HF* has no spin in r²SCAN+rVV10, which would make the slab a stronger magnet. Its energy includes rev-vdW-DF2's change with spin less the clean slab's, of -0.01 eV. HF* had the program's warning on its electronic state: unconfirmed state.", "rev-vdW-DF2": 3.09, "r²SCAN+rVV10": 3.29, "optB88-vdW": 3.15, "RPBE": 2.85}, {"member": "γ-TiAl(110)", "note": "TiF2* has a moment, but r²SCAN+rVV10 would make the whole slab a magnet. So that method ran without spin, and its energy includes rev-vdW-DF2's change with spin, of -0.01 eV. TiF2* has a moment in RPBE that differs from rev-vdW-DF2's by over 2 μB, so that energy may include the slab's own magnetism. TiF* has a moment, but r²SCAN+rVV10 would make the whole slab a magnet. So that method ran without spin, and its energy includes rev-vdW-DF2's change with spin, of -0.01 eV. TiF* has a moment in RPBE that differs from rev-vdW-DF2's by over 2 μB, so that energy may include the slab's own magnetism.", "rev-vdW-DF2": 2.61, "r²SCAN+rVV10": 2.85, "optB88-vdW": 2.7, "RPBE": 2.18}], "agreement": {"margin": 0.05, "all methods but RPBE": {"on_each_member's_sign": {"agree": 6, "disagree": 0}, "on_each_pair's_order": {"agree": 15, "disagree": 0}}, "all methods": {"on_each_member's_sign": {"agree": 6, "disagree": 0}, "on_each_pair's_order": {"agree": 14, "disagree": 0, "too_close_to_tell": 1}}, "r²SCAN+rVV10 against rev-vdW-DF2": {"on_each_member's_sign": {"agree": 6, "disagree": 0}, "on_each_pair's_order": {"agree": 15, "disagree": 0}, "mean_difference": 0.115, "mean_absolute_difference_as_percent_of_the_mean_size": 6.3, "mean_absolute_difference_in_changes_between_members_as_percent_of_their_mean_size": 16.3}, "optB88-vdW against rev-vdW-DF2": {"on_each_member's_sign": {"agree": 6, "disagree": 0}, "on_each_pair's_order": {"agree": 15, "disagree": 0}, "mean_difference": 0.0767, "mean_absolute_difference_as_percent_of_the_mean_size": 3.6, "mean_absolute_difference_in_changes_between_members_as_percent_of_their_mean_size": 3.1}, "RPBE against rev-vdW-DF2": {"on_each_member's_sign": {"agree": 6, "disagree": 0}, "on_each_pair's_order": {"agree": 14, "disagree": 0, "too_close_to_tell": 1}, "mean_difference": -0.323, "mean_absolute_difference_as_percent_of_the_mean_size": 15.1, "mean_absolute_difference_in_changes_between_members_as_percent_of_their_mean_size": 21.9}}}, {"quantity": "the barrier, as the rise from the reactants to the highest of them, the top and the products, in eV", "methods_and_checks": ["Plane-wave PAW DFT. rev-vdW-DF2 made the structures and vibrations, from starts that learned potentials proposed, and r²SCAN+rVV10, optB88-vdW and RPBE are single points on those structures. optB88-vdW is close kin to rev-vdW-DF2, so their agreement shows little, and RPBE has no dispersion, so it binds large fragments too weakly. A star marks what is adsorbed. Each fragment is alone in its cell on a clean face, where a film that grows is crowded and rough. Energies are electronic, with no zero-point energy unless they say so. Against 15 barriers of small molecules on Ru, Rh, Ir and NiAl, derived from measurements (three are those of functionals that match molecular beams, one of them RPBE), the mean absolute error was 0.41 eV (46% of the mean size) in rev-vdW-DF2, 0.50 (55%) in r²SCAN+rVV10, 0.35 (39%) in optB88-vdW and 0.16 (18%) in RPBE. On average rev-vdW-DF2 put the 7 from the gas 0.56 eV (77%) too low, the 5 splittings on the surface 0.29 eV (31%) too low and the 3 recombinations 0.28 eV (22%) too high. In rev-vdW-DF2, 29 differences between them of over 0.2 eV (0.87 on average) were 58% off, and 86% had the right sign. So rev-vdW-DF2 missed our pass mark (0.2 eV and 25%, with differences under 50% off and 85% right in sign). RPBE met it. Trends between faces are barely tested. No measured case had a halogen, a precursor or a large ligand, or was on Mo or a silicide. In all 26 whole reactions that were checked against tabulated enthalpies (of metal halides, carbonyls and RuO₄), all four methods put the way from the gaseous precursor to the film too far uphill, by a mean 1.6 to 1.9 eV a molecule (47% to 57% of the mean size). Their spread doesn't show this error, and how it's shared among the steps is unknown."], "members": [{"member": "Al₃Ti(110)", "rev-vdW-DF2": 2.28, "r²SCAN+rVV10": 2.34, "optB88-vdW": 2.39, "RPBE": 1.93}, {"member": "C49-TiSi₂(021)", "note": "TiF2* moves an atom of the slab by 1.24 Å, so it doesn't simply lie on the face as that was cut. ", "rev-vdW-DF2": 1.74, "r²SCAN+rVV10": 1.89, "optB88-vdW": 1.86, "RPBE": 1.61}, {"member": "C54-TiSi₂(111)", "rev-vdW-DF2": 1.34, "r²SCAN+rVV10": 1.41, "optB88-vdW": 1.4, "RPBE": 1.36}, {"member": "C54-TiSi₂(131)", "rev-vdW-DF2": 2.69, "r²SCAN+rVV10": 2.71, "optB88-vdW": 2.75, "RPBE": 2.54}, {"member": "TiN(100)", "note": "No minimum was found for HF on this face, so the barrier leaves out the products. With HF as a gas they lie 2.89 eV above the reactants in rev-vdW-DF2, and 0.45 eV above this top, so freeing it takes at least that much more.", "rev-vdW-DF2": 2.44, "r²SCAN+rVV10": 2.84, "optB88-vdW": 2.61, "RPBE": 2.25}, {"member": "Ti₅Si₃(0001)", "note": "TiF2* has no spin in r²SCAN+rVV10, which would make the slab a stronger magnet. Its energy includes rev-vdW-DF2's change with spin less the clean slab's, of -0.02 eV. TiF2* had the program's warning on its electronic state: unconfirmed state. H* has no spin in r²SCAN+rVV10, which would make the slab a stronger magnet. Its energy includes rev-vdW-DF2's change with spin less the clean slab's, of -0.03 eV. H* had the program's warning on its electronic state: changed order, unconfirmed state. TiF* has no spin in r²SCAN+rVV10, which would make the slab a stronger magnet. Its energy includes rev-vdW-DF2's change with spin less the clean slab's, of -0.07 eV. HF* has no spin in r²SCAN+rVV10, which would make the slab a stronger magnet. Its energy includes rev-vdW-DF2's change with spin less the clean slab's, of -0.01 eV. HF* had the program's warning on its electronic state: unconfirmed state. The top has no spin in r²SCAN+rVV10, which would make the slab a stronger magnet. Its energy includes rev-vdW-DF2's change with spin less the clean slab's, of -0.05 eV.", "rev-vdW-DF2": 3.16, "r²SCAN+rVV10": 3.38, "optB88-vdW": 3.21, "RPBE": 2.96}, {"member": "γ-TiAl(110)", "note": "TiF2* has a moment, but r²SCAN+rVV10 would make the whole slab a magnet. So that method ran without spin, and its energy includes rev-vdW-DF2's change with spin, of -0.01 eV. TiF2* has a moment in RPBE that differs from rev-vdW-DF2's by over 2 μB, so that energy may include the slab's own magnetism. TiF* has a moment, but r²SCAN+rVV10 would make the whole slab a magnet. So that method ran without spin, and its energy includes rev-vdW-DF2's change with spin, of -0.01 eV. TiF* has a moment in RPBE that differs from rev-vdW-DF2's by over 2 μB, so that energy may include the slab's own magnetism. The top has a moment, but r²SCAN+rVV10 would make the whole slab a magnet. So that method ran without spin, and its energy includes rev-vdW-DF2's change with spin, of -0.02 eV. The top has a moment in RPBE that differs from rev-vdW-DF2's by over 2 μB, so that energy may include the slab's own magnetism. ", "rev-vdW-DF2": 2.76, "r²SCAN+rVV10": 2.96, "optB88-vdW": 2.84, "RPBE": 2.34}], "agreement": {"margin": 0.05, "all methods but RPBE": {"on_each_member's_sign": {"agree": 7, "disagree": 0}, "on_each_pair's_order": {"agree": 20, "disagree": 1}}, "all methods": {"on_each_member's_sign": {"agree": 7, "disagree": 0}, "on_each_pair's_order": {"agree": 19, "disagree": 2}}, "r²SCAN+rVV10 against rev-vdW-DF2": {"on_each_member's_sign": {"agree": 7, "disagree": 0}, "on_each_pair's_order": {"agree": 20, "disagree": 1}, "mean_difference": 0.16, "mean_absolute_difference_as_percent_of_the_mean_size": 6.8, "mean_absolute_difference_in_changes_between_members_as_percent_of_their_mean_size": 20.1}, "optB88-vdW against rev-vdW-DF2": {"on_each_member's_sign": {"agree": 7, "disagree": 0}, "on_each_pair's_order": {"agree": 21, "disagree": 0}, "mean_difference": 0.0929, "mean_absolute_difference_as_percent_of_the_mean_size": 4.0, "mean_absolute_difference_in_changes_between_members_as_percent_of_their_mean_size": 6.7}, "RPBE against rev-vdW-DF2": {"on_each_member's_sign": {"agree": 7, "disagree": 0}, "on_each_pair's_order": {"agree": 20, "disagree": 1}, "mean_difference": -0.203, "mean_absolute_difference_as_percent_of_the_mean_size": 8.9, "mean_absolute_difference_in_changes_between_members_as_percent_of_their_mean_size": 22.9}}}]}